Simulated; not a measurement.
{"formula": "K3Mo10O30", "space_group": "C2/m", "property": "sound speeds, the Debye temperature, and rough estimates of the thermal conductivity", "method": {"name": "Christoffel's equation for sound, starting from the crystal as relaxed in optB86b-vdW", "program": "VASP 6.6.1", "run_in": "optB86b-vdW", "by_quantity": ["Debye temperature, longitudinal speed of sound, transverse speed of sound: optB86b-vdW, from the elastic constants"], "in_general": "The elastic constants, from strained cells in the ground state's own method, give the speeds and the Debye temperature. Cahill's model gives the conductivity of a glass, and Slack's formula a rough one for the crystal, with no scattering calculated and the anharmonicity guessed from Poisson's ratio. In our test on 51 measured crystals, with r²SCAN's elastic constants, Slack's was typically off by a factor of 2.6, either way. The ground state's own program gives the stresses. Our own scripts fit the elastic constants to them, and apply the published formulas."}, "caution": "Some of these results are doubtful; see the notes after them.", "structure": {"cell": {"a": 18.299, "b": 7.561, "c": 9.92, "beta": 117.9}, "sites": [["K", "2a", 0, 0, 0], ["K", "4i", 0.3143, 0, 0.7818], ["Mo", "4i", 0.2736, 0, 0.3268], ["Mo", "8j", 0.0801, 0.2452, 0.4566], ["Mo", "8j", 0.1378, 0.2507, 0.8463], ["O", "4e", 0.25, 0.25, 0], ["O", "4i", 0.0804, 0, 0.4875], ["O", "4i", 0.1412, 0, 0.831], ["O", "4i", 0.1805, 0, 0.1642], ["O", "4i", 0.2501, 0, 0.4757], ["O", "4i", 0.3447, 0, 0.1887], ["O", "4i", 0.4127, 0, 0.5078], ["O", "8j", 0.0376, 0.253, 0.6467], ["O", "8j", 0.0876, 0.2823, 0.9516], ["O", "8j", 0.1012, 0.2476, 0.3068], ["O", "8j", 0.186, 0.2571, 0.6603]], "relaxed_in": "optB86b-vdW", "starting_structure": "a measured one from the Crystallography Open Database"}, "values": {"longitudinal_sound_speed_of_a_polycrystal_in_km/s": 4.9, "shear_sound_speed_of_a_polycrystal_in_km/s": 2.93, "Debye_mean_of_the_sound_speeds_in_km/s": 2.97, "highest_sound_speed_in_any_direction_in_km/s": 7.83, "lowest_sound_speed_in_any_direction_in_km/s": 2.1, "acoustic_impedance_of_a_polycrystal_in_MRayl": 20.9, "Debye_temperature_from_the_elastic_constants_in_K": 366, "least_lattice_thermal_conductivity_at_300_K_by_Cahill's_model_in_W/(m_K)": 0.92, "lattice_thermal_conductivity_at_300_K_by_Slack's_formula_in_W/(m_K)": null}, "notes_on_the_results": {"notes": ["Sound, from the elastic constants by VASP's optB86b-vdW: in a polycrystal 4.90 km/s lengthwise and 2.93 in shear, from a bulk modulus of 53.5 GPa, a shear modulus of 36.7 GPa and a density of 4.26 g/cm³. Its acoustic impedance is 20.9 MRayl.", "The three waves' speeds in km/s are 3.81, 2.71 and 2.58 along a; 7.83, 3.26 and 2.41 along b; 4.04, 2.62 and 2.57 along c. Over all directions they range from 2.10 to 7.83.", "Debye temperature: 366 K, from a mean speed of 2.97 km/s, which is over the single crystal's directions and weights the slowest waves most.", "Cahill's model gives 0.92 W/(m K) at 300 K for the conductivity that its lattice would have as a glass, which is roughly the least that it could have.", "In optB86b-vdW it is a metal, whose electrons carry and scatter heat, so Slack's estimate is left out.", "A strain moves atoms by up to 0.12 Å, so a constant may depend on the strain's size."]}, "run_times": {"this_calculation": ["The learned potential PET-OMat, finite-difference Hessian to precondition DFT's relaxation, 9 runs (43 atoms): 18 to 29 s each on 4 vCPUs (AMD EPYC), summing to 3.7 min.", "VASP, optB86b-vdW relaxation in a fixed cell for the elastic constants, 9 runs (43 atoms, 294 k-points): from 2.4 h (4 steps) to 9.9 h (8 steps) on 32 vCPUs, summing to 49 h.", "VASP, optB86b-vdW single point for the elastic constants (43 atoms, 294 k-points): 53 min on 32 vCPUs (AMD EPYC).", "Together these used 1590 vCPU-hours."]}}